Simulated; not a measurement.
{"formula": "Zr2MoSi2", "space_group": "P4/mbm", "property": "relaxed structure and formation energy", "method": {"name": "r²SCAN", "program": "dft", "known_error": "On alloys and other crystals with few anions or none in our tests, it missed measured formation enthalpies by 0.05 eV per atom and volumes by 1.5% on average. Its competing phases and elements may have used one too. Put on one zero, their energies agreed within 0.13 meV per atom in nine of ten, but about one magnetic run in fifty ended in another state."}, "notes": ["A learned potential took the relaxation's first steps, and DFT finished it. No distortion of lower symmetry was looked for, except any that an order of spins or orbitals brings, so the crystal may be unstable against one.", "The hull is built from a list of measured and predicted phases of these elements, in the same method. Most of those were relaxed by a learned potential and then loosely by DFT, which in a few left the potential's cell as it was.", "In our tests the cohesive energies of 22 transition metals missed by 0.4 eV per atom on average, and a compound carries its elements' errors in proportion.", "The states at the Fermi level are averaged over about 0.1 eV.", "The formation energy is relative to ω-Zr (lower in r²SCAN than its usual form), bcc Mo and diamond Si.", "Our list of phases has no other structure of this formula, so none was compared."], "values": {"formation_energy_eV_per_atom": -0.842, "energy_above_hull_meV_per_atom": 8, "cohesive_energy_eV_per_atom": 6.11, "band_gap_eV": 0.0, "states_at_fermi_level_per_eV_per_atom": 0.31, "unenhanced_sommerfeld_coefficient_mJ_per_K2_per_mol_of_atoms": 0.73, "density_g_per_cm3": 6.49, "volume_Å3_per_atom": 17.12, "magnetic_order": "none", "dimensions_of_bonding": 3, "is_polar": false, "nearest_neighbours_Å": {"Si–Si": 2.42, "Mo–Si": 2.64, "Zr–Si": 2.67}, "neighbours": {"Zr": "6 Si (2 at 2.67 and 4 at 2.80 Å), 4 Mo at 3.12 Å and 5 Zr (1 at 3.32 and 4 at 3.50 Å)", "Mo": "4 Si at 2.64 Å and 8 Zr at 3.12 Å [distorted cuboctahedron]", "Si": "1 Si at 2.42 Å, 2 Mo at 2.64 Å and 6 Zr (2 at 2.67 and 4 at 2.80 Å)"}, "shortest_distances_of_other_pairs_Å": {"Mo–Mo": 3.8}, "lowest_mixture_of_other_formulas": [{"formula": "ZrMoSi", "space_group": "Pnma", "share_of_atoms": 0.6, "formation_energy_eV_per_atom": -0.762, "structure_is_from": "the Materials Project"}, {"formula": "ZrSi", "space_group": "Cmcm", "share_of_atoms": 0.4, "formation_energy_eV_per_atom": -0.98, "structure_is_from": "the Materials Project"}], "energy_above_that_mixture_meV_per_atom": 8}, "structure": {"cell": {"a": 6.714, "c": 3.796}, "sites": [["Zr", "4g", 0.175, 0.675, 0], ["Mo", "2b", 0, 0, 0.5], ["Si", "4h", 0.3726, 0.8726, 0.5]], "relaxed_in": "r²SCAN", "before_relaxation": {"source": "a calculated one from the Alexandria database", "space_group": "P4/mbm", "cell": {"a": 6.73, "c": 3.808}, "sites": [["Zr", "4g", 0.1746, 0.6746, 0], ["Mo", "2b", 0, 0, 0.5], ["Si", "4h", 0.3722, 0.8722, 0.5]]}}, "notes_on_the_results": {"notes": ["The relaxed crystal is itself among the listed phases, one from Alexandria.", "No lower state came from starting with parallel or opposed spins."]}, "run_times": {"relaxation_and_ground_state": ["The learned potential PET-MAD, first guess at the structure, which DFT may not use (10 atoms): 14 s on 4 vCPUs (AMD EPYC).", "r²SCAN single point, 12 runs: from 6 s (10 atoms, 180 k-points, light settings) to 35 s (10 atoms, 504 k-points) on 4 vCPUs, summing to 2.8 min.", "r²SCAN relaxation (10 atoms, 216 k-points, 4 steps): 20 s on 4 vCPUs (Intel Xeon Platinum 8259CL).", "r²SCAN single point with band energies (10 atoms, 252 k-points, bands at 148 k-points): 9 s on 16 vCPUs (AMD EPYC).", "Together these used 16 vCPU-minutes."]}}